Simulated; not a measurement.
{"formula": "CsTcO4", "space_group": "Pnma", "property": "lattice thermal conductivity", "of": {"temperature_K": 600}, "method": {"name": "the phonons' Boltzmann equation with three-phonon, four-phonon and isotope scattering, and wave-like tunnelling between branches, on forces from r²SCAN", "program": "The DFT code, phono3py 4.13 and FourPhonon 1.3, with our own scripts for the force constants", "known_error": "In our tests near 300 K, some in PBEsol, crystals that were too anharmonic for this method or had imaginary modes came out at 0.3 to 4 times the measured value."}, "notes": ["The crystal is taken as perfectly ordered, and any mixing of its elements on one kind of site, as in a solid solution, would usually lower the conductivity, and greatly if their masses differ widely.", "An element's sites are numbered in the order in which the structure lists them.", "Tc is taken as one isotope, and the defects that radioactive decay leaves in a real crystal, which lower its conductivity, are left out.", "Wavevectors q are in the reciprocal axes of the conventional cell.", "The remaining notes are on the crystal's structure and ground state.", "The gap in r²SCAN is typically 20 to 30% too narrow, by our tests."], "caution": "Some of these results are doubtful; see the notes after them.", "values": {"conductivity_W_per_m_K": null}, "structure": {"cell": {"a": 5.681, "b": 5.984, "c": 14.335}, "sites": [["Cs", "4c", 0.0286, 0.25, 0.1276], ["Tc", "4c", 0.4523, 0.25, 0.8812], ["O", "4c", 0.1289, 0.25, 0.522], ["O", "4c", 0.1616, 0.25, 0.9145], ["O", "8d", 0.0079, 0.0159, 0.684]], "relaxed_in": "r²SCAN", "starting_structure": "a calculated one from the Materials Project"}, "ground_state": {"method": "r²SCAN", "program": "dft", "energy_above_hull_meV_per_atom": 0, "magnetic_order": "none"}, "notes_on_the_results": {"notes": ["The conductivity isn't settled, since at 600 K the calculated widths of its phonons are on average 66.0% of their frequencies, counting none as over 100%, and we trust this perturbation theory only up to 8%. Without four-phonon scattering, whose calculated rates are unsure once they are so high, the mean width would be 14.9%. The fitted force constants give no imaginary phonon.", "The solution itself came to 1.58 W/(m K), as a mean over directions. That and the figures below may be far off, and count as no values. In our tests, crystals that were too anharmonic mostly came out at 0.4 to 0.9 times their measured conductivities, but CuI at 4 times. The force constants were fitted to the forces in 58 randomly displaced supercells, with Born charges found by perturbation theory with r²SCAN.", "By direction, the solution came to 1.48 W/(m K) along a, 1.70 along b and 1.56 along c.", "The heat capacity is 1.86 MJ/(m³ K). In displacements as large as classical thermal motion's, the cubic forces are 21% of the harmonic ones. The strongest bonds set that figure, which says little of a loosely held atom. Over all the modes, most of which carry little heat, the phonons' widths are on average 66.0% of their frequencies, and would be 14.9% without four-phonon scattering. Four-phonon collisions make 91% of the scattering of those that carry the heat.", "Half of the heat is carried by phonons below 29 cm⁻¹, and nine tenths below 348, in a spectrum that reaches 966 and whose widest gap runs from 361 to 904. Half is carried by free paths of over 0.06 nm, in modes that hold 1.9% of the heat capacity. Half is carried by phonons that are faster than 1.1 km/s, and half by those that live longer than 0.09 ps. These medians follow whichever modes still carry the heat, so more scattering can raise them.", "By frequency, in steps of 100 cm⁻¹ from zero, the shares of the heat are 84, 1, 0, 9, 0, 0, 0, 0, 0 and 6%. By branch, counted from the lowest at each wavevector, the first 6 carry 14, 19, 15, 2, 3 and 2%, and the other 66 together 44%.", "These are the 8 modes with the largest shares of the heat on this mesh of 243 wavevectors, each with its number of equivalent wavevectors, its frequency, speed and lifetime, and their joint share: branch 3 at q = (0, 1/9, 0), ×2, 17 cm⁻¹, 2.6 km/s, 0.47 ps, 5.5%; branch 3 at q = (1/9, 0, 0), ×2, 14 cm⁻¹, 2.2 km/s, 0.49 ps, 4.3%; branch 1 at q = (1/9, 1/9, 1/3), ×8, 14 cm⁻¹, 1.2 km/s, 0.37 ps, 3.3%; branch 1 at q = (0, 1/9, 0), ×2, 7 cm⁻¹, 1.1 km/s, 1.2 ps, 2.5%; branch 2 at q = (1/9, 0, 0), ×2, 10 cm⁻¹, 1.5 km/s, 0.59 ps, 2.4%; branch 2 at q = (1/9, 1/9, 1/3), ×8, 18 cm⁻¹, 1.3 km/s, 0.23 ps, 2.3%; branch 2 at q = (0, 1/9, 1/3), ×4, 15 cm⁻¹, 1.4 km/s, 0.31 ps, 2.2%; branch 2 at q = (1/9, 1/9, 0), ×4, 12 cm⁻¹, 1.3 km/s, 0.36 ps, 2.0%. The modes nearest Γ also stand for the longer waves that the mesh misses, so their shares, and those of the lowest frequencies, depend on the mesh. The four-phonon rates are sampled at random, so the lifetime and share of a mode that is scattered mostly that way can be far off.", "It would be 8% higher without four-phonon scattering, the same with one isotope of each element, and the same by relaxation times, which treat every collision as resisting the flow. Tunnelling between modes gives 100% of it, or 1.6 W/(m K), which is left out of the shares of the heat above. In grains of 100 nm, whose walls scatter every phonon, it is 1.58 W/(m K), or 100% as much. That includes 1.6 W/(m K) of tunnelling, which was calculated again with the walls' scattering added to the modes' widths. Of the heat in those grains, tunnelling aside, half is carried below 30 cm⁻¹ and nine tenths below 349, and the lowest three branches carry 48%. With tunnelling, the conductivity within such a grain is 1.48 W/(m K) along a, 1.70 along b and 1.56 along c. Tunnelling isn't calculated again for the mean values without four-phonon scattering and with one isotope of each element, but is held at 1.6 W/(m K).", "By the fitted force constants, the lowest optical mode at Γ is 24 cm⁻¹, moving the atoms mostly along b, with 47% of its kinetic energy on Cs, 33% on Tc and 20% on O (14% on O3); and the lowest mode of the waves that double the cell, at q = (0, 0, 1/2), is 14 cm⁻¹, moving the atoms mostly along b, with 46% of its kinetic energy on Cs, 33% on Tc and 21% on O (12% on O3). Under 40 cm⁻¹ the fit can be off by tens of cm⁻¹, and can hide a weak instability. A mode can be low because its atoms are heavy, so these shares needn't show which atom is held most loosely.", "At 600 K its phonons are strongly damped. Heat then also shifts their frequencies, which is left out, and can change the value by a third or more. The widths and the four-phonon share may be too high, and the conductivity too low, since the crystal has stiff bonds, with phonons up to 966 cm⁻¹, and where such bonds swing, as in a molecular ion, this method can overstate four-phonon scattering.", "In its harmonic spectrum, by frozen waves, a mode at Γ or on the zone's boundary is too soft, beside the calculation's noise, to be sure of its frequency or that it's real."]}, "run_times": {"this_property": ["Drawing of randomly displaced supercells: 2 s on 4 vCPUs (AMD EPYC).", "r²SCAN single point, 52 runs: from 10 s (72 atoms, 3 k-points) to 43 s (120 atoms, 6 k-points) on 16 vCPUs, summing to 14 min.", "r²SCAN single point, 10 runs: from 19 s to 24 s (both of those: 72 atoms, 2 k-points) on 4 vCPUs (AMD EPYC), summing to 3.6 min.", "r²SCAN DFPT permittivity and Born charges with their ground state (24 atoms, 18 k-points, further k-points of its own for the field's response): 16 s on 16 vCPUs (AMD EPYC).", "phono3py and FourPhonon, phonon Boltzmann transport with three-phonon scattering and randomly sampled four-phonon processes, after a fit of force constants to given forces (24 atoms, 243 three-phonon q-points): 4.8 min on 16 vCPUs (AMD EPYC).", "Together these used 5.3 vCPU-hours."]}}